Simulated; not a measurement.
{"formula": "La2PdPt3Ga4", "space_group": "P-4m2", "property": "plasma frequency and Fermi velocity", "method": {"name": "r²SCAN", "program": "The DFT code and BoltzTraP2 26.3.1", "known_error": "In our tests on 28 metals, its plasma frequencies missed the measured ones by 13% in the median and were mostly too high, most of all in the magnets Fe and FeSn, at 1.7 and 2.6 times the measured."}, "notes": ["BoltzTraP2 interpolated the bands from 660 irreducible k-points. The sums over the Fermi surface are at 300 K, without spin–orbit coupling. The plasma frequency is Drude's, unscreened. All electrons are taken to have one mean free path λ, which isn't calculated. Correlations that make electrons heavier are left out."], "values": {"plasma_frequency_eV": 4.13, "rms_fermi_velocity_1e5_m_per_s": 4.53, "resistivity_times_mean_free_path_1e-16_ohm_m2": 13.9, "lowest_plasma_frequency_eV": 2.48, "highest_plasma_frequency_eV": 4.75, "resistivity_times_mean_free_path_along_best_axis_1e-16_ohm_m2": 10.6, "resistivity_times_mean_free_path_along_worst_axis_1e-16_ohm_m2": 38.5}, "structure": {"cell": {"a": 4.384, "c": 10.168}, "sites": [["La", "2g", 0, 0.5, 0.2536], ["Pd", "1a", 0, 0, 0], ["Pt", "1b", 0.5, 0.5, 0], ["Pt", "2g", 0, 0.5, 0.6304], ["Ga", "1c", 0.5, 0.5, 0.5], ["Ga", "1d", 0, 0, 0.5], ["Ga", "2g", 0, 0.5, 0.8754]], "relaxed_in": "r²SCAN", "starting_structure": "a calculated one from the Alexandria database"}, "ground_state": {"method": "r²SCAN", "program": "dft", "energy_above_hull_meV_per_atom": 0, "magnetic_order": "none"}, "notes_on_the_results": {"notes": ["The plasma frequency is 4.75 eV in the ab plane and 2.48 along c, with a root mean square of 4.13. On their own k-mesh, these sums have 0.62 states per eV and atom at the Fermi level.", "The resistivity times λ is 10.6 × 10⁻¹⁶ Ω m² in the ab plane and 38.5 along c, with a harmonic mean of 13.9."]}, "run_times": {"this_property": ["r²SCAN single point with band energies (10 atoms, 256 k-points, bands at 50 k-points): 32 s on 4 vCPUs (AMD EPYC).", "r²SCAN single point with band energies, 6 runs (10 atoms, 256 k-points): from 20 s (bands at 115 k-points) to 35 s (bands at 320 k-points) on 16 vCPUs (AMD EPYC), summing to 3.0 min.", "BoltzTraP2, band interpolation and Boltzmann transport, 4 runs (10 atoms, 10 bands): from 5 s (50 irreducible k-points) to 7 s (660 irreducible k-points) on 4 vCPUs (Intel Xeon), summing to 22 s.", "Together these used 51 vCPU-minutes."]}}